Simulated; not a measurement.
{"formula": "MnSiO3", "space_group": "P-1", "property": "band gap", "method": {"name": "HSE06, without phonons or spin–orbit coupling", "program": "dft", "known_error": "We have no test on such salts of divalent manganese, and in our tests on ten ionic halides without moments, to which it gave 4 to 6 eV, HSE06 was 1.1 to 2.6 eV narrower than the measured band gap."}, "notes": ["The least direct gap is taken within one spin.", "Excitations within a partly filled d shell can absorb light far below this gap.", "Coordinates of k are in the reciprocal axes of the conventional cell.", "The remaining notes are on the crystal's structure and ground state.", "r²SCAN+U can choose the wrong magnetic order, or give one to a crystal that really has none."], "caution": "The crystal's structure or ground state is in some doubt; see the notes after the results.", "values": {"band_gap_eV": 4.22, "gap_type": "between opposite spins", "valence_top_at": "zone-boundary point k = (0.5, 0, 0)", "conduction_bottom_at": "Γ", "least_direct_gap_eV": 4.34, "least_direct_gap_at": "Γ", "sizes_of_the_largest_moments_within_atomic_spheres_μB": {"Mn": 4.27}}, "structure": {"cell": {"a": 6.73, "b": 7.613, "c": 16.004, "alpha": 91.96, "beta": 96.12, "gamma": 94.8}, "sites": [["Mn", "2i", 0.0429, 0.0678, 0.1047], ["Mn", "2i", 0.0675, 0.5341, 0.606], ["Mn", "2i", 0.1595, 0.6146, 0.8059], ["Mn", "2i", 0.1725, 0.145, 0.3129], ["Mn", "2i", 0.1958, 0.6888, 0.0174], ["Mn", "2i", 0.2631, 0.2395, 0.5081], ["Mn", "2i", 0.3759, 0.8518, 0.2066], ["Si", "2i", 0.1205, 0.2065, 0.7517], ["Si", "2i", 0.2201, 0.8368, 0.4704], ["Si", "2i", 0.2412, 0.2878, 0.9342], ["Si", "2i", 0.3193, 0.9186, 0.663], ["Si", "2i", 0.3234, 0.4541, 0.1899], ["Si", "2i", 0.4227, 0.5413, 0.3807], ["Si", "2i", 0.4924, 0.8201, 0.9119], ["O", "2i", 0.0332, 0.6939, 0.4807], ["O", "2i", 0.0591, 0.1687, 0.9705], ["O", "2i", 0.0692, 0.3985, 0.7234], ["O", "2i", 0.0697, 0.922, 0.2253], ["O", "2i", 0.1379, 0.3059, 0.1933], ["O", "2i", 0.155, 0.7685, 0.6899], ["O", "2i", 0.1681, 0.0188, 0.4286], ["O", "2i", 0.1773, 0.4854, 0.9287], ["O", "2i", 0.2355, 0.1141, 0.6788], ["O", "2i", 0.2497, 0.3871, 0.3947], ["O", "2i", 0.2556, 0.8453, 0.9072], ["O", "2i", 0.2769, 0.6197, 0.1342], ["O", "2i", 0.2837, 0.2207, 0.8386], ["O", "2i", 0.3414, 0.8988, 0.5626], ["O", "2i", 0.3515, 0.0165, 0.1019], ["O", "2i", 0.3547, 0.48, 0.5773], ["O", "2i", 0.3794, 0.738, 0.4178], ["O", "2i", 0.4182, 0.5567, 0.2786], ["O", "2i", 0.448, 0.2651, 0.9958], ["O", "2i", 0.4612, 0.0717, 0.2862], ["O", "2i", 0.4946, 0.6535, 0.8422]], "relaxed_in": "r²SCAN+U (U = 1.7 eV on Mn)", "starting_structure": "a measured one from the Crystallography Open Database"}, "ground_state": {"method": "r²SCAN+U", "program": "dft", "energy_above_hull_meV_per_atom": 0, "band_gap_eV": 3.22, "magnetic_order": "ferrimagnetic", "kind_of_order_is_decided_in_this_method": false}, "notes_on_the_results": {"notes": ["The valence top is in the spin of the negative moments, and the conduction bottom in the other.", "The remaining notes are on the crystal's structure and ground state.", "The magnetic order is undecided, since the lowest states are too close to rank with confidence."]}, "run_times": {"this_property": ["HSE06 single point with band energies (70 atoms, 9 k-points, bands at 7 k-points, spin-polarised): 5.1 min on 32 vCPUs (Intel Xeon)."]}}